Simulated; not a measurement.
{"formula": "CsCeP2S6", "space_group": "P2_1/c", "property": "band gap", "method": {"name": "HSE06, without phonons or spin–orbit coupling", "program": "dft", "known_error": "We have no test on such magnets, and in our tests on 44 magnetic insulators of 3d metals HSE06 missed the measured gap by 0.7 eV on average."}, "notes": ["Coordinates of k are in the reciprocal axes of the conventional cell.", "The remaining notes are on the crystal's structure and ground state.", "One compound that might be among its lowest competing phases, Cs₃Ce₅P₆S₂₄ (structure by analogy, space group Cc, with 76 atoms in its primitive cell), went uncalculated, so the energy above the hull may be too low.", "r²SCAN leaves the 4f electron of trivalent Ce at the Fermi level, which can make an insulator a metal. A partly filled 4f shell has several states in r²SCAN, and a calculation can end in one that is up to 0.1 eV per atom above the lowest.", "r²SCAN+rVV10 can choose the wrong magnetic order, or give one to a crystal that really has none."], "caution": "The crystal's structure or ground state is in some doubt; see the notes after the results.", "values": {"band_gap_eV": 3.86, "gap_type": "direct", "valence_top_at": "Γ", "conduction_bottom_at": "Γ", "least_direct_gap_eV": 3.86}, "structure": {"cell": {"a": 12.64, "b": 7.486, "c": 11.47, "beta": 107.29}, "sites": [["Cs", "4e", 0.1097, 0.065, 0.363], ["Ce", "4e", 0.362, 0.602, 0.6037], ["P", "4e", 0.2307, 0.6268, 0.2863], ["P", "4e", 0.3382, 0.0966, 0.7618], ["S", "4e", 0.1402, 0.5318, 0.389], ["S", "4e", 0.1534, 0.7231, 0.1182], ["S", "4e", 0.2414, 0.2212, 0.1505], ["S", "4e", 0.3416, 0.6891, 0.8773], ["S", "4e", 0.414, 0.1858, 0.9335], ["S", "4e", 0.4495, 0.5253, 0.1899]], "relaxed_in": "r²SCAN+rVV10", "starting_structure": "a measured one from the Crystallography Open Database"}, "ground_state": {"method": "r²SCAN+rVV10", "program": "dft", "energy_above_hull_meV_per_atom": 0, "band_gap_eV": 0.99, "magnetic_order": "ferrimagnetic", "kind_of_order_is_decided_in_this_method": false}, "notes_on_the_results": {"notes": ["Both edges belong to the majority spin.", "The valence bands are as high at the zone-boundary point k = (0, 0.5, 0.5), to within 0.01 eV.", "The remaining notes are on the crystal's structure and ground state.", "The magnetic order is undecided, since the lowest states are too close to rank with confidence."]}, "run_times": {"this_property": ["HSE06 single point with band energies, with its SCF unconverged, 2 runs (40 atoms, 9 k-points, bands at 7 k-points, spin-polarised): 3.2 to 4.8 min each on 32 vCPUs (AMD EPYC).", "PBEsol+U single point (40 atoms, 4 k-points, spin-polarised): 11 min on 16 vCPUs (AMD EPYC).", "PBEsol+U single point (40 atoms, 4 k-points, spin-polarised): 61 s on 4 vCPUs (AMD EPYC).", "PBEsol+U search for the lowest filling of the orbitals (40 atoms, 4 k-points, spin-polarised, light settings): 3.6 min on 4 vCPUs (AMD EPYC).", "HSE06 single point with band energies (40 atoms, 9 k-points, bands at 7 k-points, spin-polarised): 67 min on 32 vCPUs (AMD EPYC).", "Together these used 43 vCPU-hours."]}}